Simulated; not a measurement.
{"material": "amorphous SiO₂/largely crystalline HfO₂ with an oxide layer of 50% Li and 50% Nb", "family": "dipole layers between amorphous silica and largely crystalline hafnia", "design": {"dopant": "Li", "codopant": "Nb", "share": 50}, "added_cations_1e14_per_cm2": {"Li": 3.63, "Nb": 3.63}, "method": "Learned potentials made this structure. NEP89 quenched the two films, and PET-MAD relaxed them, and then, with every mass set to 25 u, melted the middle of the stack at 5000 K, held it at 3200 K for 4.5 ps, cooled it to 1400 K in 9 ps and then to 100 K, and relaxed it. r²SCAN at 500 eV (PAW, Γ point, dipole correction) then relaxed it for up to 12 steps, towards 0.12 eV/Å. Atoms tagged 0 stayed where the potentials put them, and those tagged 2 moved as one body. The undoped stacks' and crystalline oxides' values were calculated beforehand in the DFT code, with the same PAW files. A threshold shift is the vacuum step of a blank, which is the same stack with a layer of HfO₂, less this stack's.", "check_against_measurements": "This method missed its check: for six elements, differences between mean shifts were 0.32 V off, where 0.25 was allowed and predicting no change gives 0.44. That supports a large change's direction, and not its size. The other quantities are unchecked. No measured shift was compared for Li. No measured shift was compared for Nb.", "limits": "There is no silicon channel, gate metal or fixed charge, and the layer was put at the interface by hand. The potentials have no explicit long-range electrostatics. PET-MAD's energies favour large dipoles more than r²SCAN's do, so it probably exaggerates differences between layers. The slab's free faces can set its gap. The melt's height is fixed by an assumed volume for each oxide, which the added thickness mostly repeats.", "note": "This is one small glass. Its step scatters from glass to glass by 0.6 to 1.2 V, depending on the layer, so only the mean of many is a prediction. A state's shares are as the DFT code divides it among the atoms, and another division would give other shares.", "zero_of_the_shifts": "The blank only adds HfO₂ to HfO₂, which should shift nothing, yet its vacuum step lies 0.26 ± 0.05 V from that of the stack with no layer, for an unknown cause. So the zero of these shifts is unsure by about that much, and those from the blank were mostly more negative than the measured ones.", "threshold_shift_of_all_cells_V": {"mean": -0.575, "standard_error": 0.079, "cells": 125, "mean_from_the_stack_with_no_layer": -0.315}, "r2SCAN": {"vacuum_step_hafnia_less_silica_eV": 0.521, "slab_gap_eV": 3.454, "highest_filled_state_shares": {"Si": 0.0, "O": 0.95, "Hf": 0.04, "Li": 0.0, "Nb": 0.0}, "lowest_empty_state_shares": {"Si": 0.01, "O": 0.33, "Hf": 0.04, "Li": 0.0, "Nb": 0.61}, "threshold_shift_V": -2.433, "largest_force_left_eV_per_angstrom": 0.109, "dopants": {"Li": {"effective_coordination_number": 3.14, "oxygen_bond_angstrom": 1.945, "share_of_its_oxygens_on_Si": 0.71, "share_of_its_oxygens_on_Hf": 0.21}, "Nb": {"effective_coordination_number": 5.02, "oxygen_bond_angstrom": 1.936, "share_of_its_oxygens_on_Si": 0.37, "share_of_its_oxygens_on_Hf": 0.58}}, "Si_O_Si_bridges": 43, "oxygens_on_one_Si": 10, "O_O_bonds": 0}, "structure_from_the_learned_potentials": {"cell_angstrom": [10.5, 10.5, 28.0], "elements": "Si Si O O O O Si Si O Si Si Si O O Si O O O O O Si Si Si O Si Si O O Si Si O Si O O O O O Si Si O O O O O O O O O O O Si O Si O O O Si O O O Si O O O O O O O O Si Si O O O O O O O O Hf Hf O Hf Hf O O Hf O O Hf Hf O O O Hf O O O O O O O Hf O O Hf Hf Hf Hf O O Hf Hf O O O Hf Hf O O O O O O Hf O O Hf Hf O O O O Hf O O Hf O O O Hf O Hf O O Li O Nb O Nb O Nb Li Nb O O O Li Li O O O O O", "tags": "01010001011101111101010101100000111011110001101110110101101000011001101012222211222222211221121212121111111222211221222111212212121221111122111111111111111111111111", "positions_angstrom": [[0.085, 1.847, 6.125], [1.026, 8.077, 9.117], [5.733, 1.923, 8.788], [1.43, 2.578, 11.283], [9.48, 2.924, 5.494], [9.494, 8.159, 6.065], [8.336, 3.964, 6.121], [1.784, 9.878, 14.51], [6.788, 7.422, 5.836], [3.076, 2.67, 11.266], [6.868, 0.871, 9.248], [3.967, 10.386, 12.652], [6.843, 3.628, 5.546], [3.458, 6.665, 11.54], [4.687, 7.669, 11.201], [3.44, 4.001, 12.149], [8.353, 6.867, 13.229], [9.502, 0.265, 11.449], [8.656, 5.58, 6.017], [10.236, 8.468, 12.625], [0.212, 9.227, 6.416], [0.318, 3.789, 11.225], [4.4, 2.756, 8.393], [9.814, 3.956, 12.542], [8.275, 7.118, 6.497], [8.948, 7.175, 9.524], [1.004, 8.972, 10.464], [4.267, 8.167, 5.054], [3.259, 9.254, 5.804], [3.869, 7.798, 8.172], [1.657, 8.867, 5.693], [5.261, 3.991, 5.808], [9.271, 2.073, 15.617], [8.282, 6.209, 10.571], [1.025, 8.466, 14.836], [4.216, 2.88, 5.182], [4.538, 9.189, 11.692], [7.976, 0.644, 12.03], [7.474, 6.255, 12.019], [3.595, 3.074, 9.753], [1.594, 2.156, 5.576], [10.28, 0.24, 5.929], [2.362, 7.375, 8.6], [4.802, 7.838, 9.516], [2.482, 9.857, 13.043], [8.092, 7.309, 8.118], [6.994, 10.063, 8.367], [3.764, 1.302, 11.804], [8.404, 1.51, 9.09], [3.715, 9.208, 7.375], [8.217, 3.652, 13.045], [8.969, 8.684, 10.16], [5.203, 6.975, 5.733], [6.1, 7.052, 11.668], [8.313, 3.641, 7.702], [7.647, 10.138, 13.213], [10.095, 9.271, 11.28], [0.012, 2.103, 7.727], [10.471, 6.837, 9.136], [4.516, 6.73, 7.173], [3.172, 1.799, 5.853], [5.078, 5.465, 5.108], [3.427, 1.845, 7.464], [1.244, 5.153, 11.241], [9.934, 3.564, 9.862], [3.462, 0.288, 5.297], [4.916, 3.97, 7.42], [4.886, 0.063, 13.985], [6.849, 0.537, 10.844], [9.313, 2.744, 8.595], [2.59, 5.423, 12.171], [0.502, 9.185, 8.035], [3.016, 9.857, 15.601], [4.195, 4.29, 21.133], [1.718, 2.535, 22.891], [4.527, 6.04, 22.945], [9.777, 2.533, 22.945], [1.718, 6.037, 22.892], [6.199, 7.937, 14.706], [9.3, 5.778, 17.397], [3.084, 9.537, 21.418], [6.967, 9.538, 22.889], [5.672, 7.786, 22.519], [0.421, 4.282, 22.52], [4.195, 0.788, 21.134], [1.667, 7.788, 20.932], [0.42, 7.784, 22.519], [2.052, 7.904, 17.652], [2.539, 1.609, 16.828], [0.423, 0.783, 22.521], [8.335, 9.536, 21.418], [8.355, 4.032, 17.701], [6.24, 2.569, 18.876], [9.447, 0.784, 21.133], [6.434, 0.511, 18.72], [6.917, 7.783, 20.932], [0.244, 9.762, 19.162], [1.718, 9.535, 22.891], [7.137, 9.434, 17.077], [6.969, 6.039, 22.892], [0.558, 3.409, 17.459], [2.953, 9.56, 19.332], [6.593, 4.539, 18.7], [4.688, 0.566, 17.636], [5.581, 6.354, 18.829], [0.758, 7.809, 19.021], [1.899, 4.348, 18.628], [3.084, 6.039, 21.418], [5.67, 0.786, 22.52], [4.526, 9.536, 22.945], [6.965, 2.535, 22.89], [5.76, 6.337, 15.818], [6.794, 9.746, 14.971], [9.778, 6.034, 22.943], [1.667, 4.286, 20.935], [6.016, 4.326, 16.722], [8.334, 2.533, 21.419], [8.334, 6.034, 21.418], [4.524, 2.54, 22.946], [8.067, 9.598, 19.361], [0.353, 5.766, 18.707], [5.517, 9.017, 19.02], [9.445, 4.282, 21.134], [8.117, 1.196, 17.78], [3.084, 2.538, 21.418], [6.917, 0.786, 20.934], [2.586, 2.516, 19.312], [5.669, 4.288, 22.521], [1.87, 0.632, 18.708], [6.914, 4.288, 20.935], [9.479, 7.866, 17.921], [1.667, 0.788, 20.933], [9.445, 7.785, 21.131], [7.125, 7.816, 18.647], [9.983, 6.233, 15.439], [2.943, 6.063, 19.353], [7.446, 2.764, 16.295], [2.909, 4.717, 16.832], [4.196, 7.788, 21.131], [9.777, 9.534, 22.945], [9.217, 9.977, 17.635], [8.129, 6.018, 19.311], [3.958, 7.733, 18.587], [7.479, 6.625, 16.903], [1.354, 3.464, 14.831], [2.685, 7.91, 15.95], [7.883, 3.862, 14.595], [0.552, 2.132, 15.968], [8.929, 9.139, 15.38], [9.713, 7.802, 14.394], [4.594, 5.379, 14.508], [3.155, 4.307, 15.053], [6.523, 8.445, 8.813], [4.112, 0.96, 15.932], [3.994, 2.64, 14.944], [4.401, 7.413, 16.692], [0.386, 0.582, 17.239], [0.331, 4.867, 14.152], [8.903, 10.109, 8.695], [2.114, 5.608, 13.699], [7.232, 4.68, 12.25], [7.961, 2.168, 12.508], [6.231, 1.216, 15.726], [0.939, 0.718, 14.624]]}, "structure_after_r2SCAN": {"cell_angstrom": [10.5, 10.5, 28.0], "elements": "Si Si O O O O Si Si O Si Si Si O O Si O O O O O Si Si Si O Si Si O O Si Si O Si O O O O O Si Si O O O O O O O O O O O Si O Si O O O Si O O O Si O O O O O O O O Si Si O O O O O O O O Hf Hf O Hf Hf O O Hf O O Hf Hf O O O Hf O O O O O O O Hf O O Hf Hf Hf Hf O O Hf Hf O O O Hf Hf O O O O O O Hf O O Hf Hf O O O O Hf O O Hf O O O Hf O Hf O O Li O Nb O Nb O Nb Li Nb O O O Li Li O O O O O", "tags": "01010001011101111101010101100000111011110001101110110101101000011001101012222211222222211221121212121111111222211221222111212212121221111122111111111111111111111111", "positions_angstrom": [[0.085, 1.847, 6.125], [1.02, 8.067, 9.114], [5.733, 1.923, 8.788], [1.354, 2.556, 11.225], [9.48, 2.924, 5.494], [9.494, 8.159, 6.065], [8.336, 3.964, 6.121], [1.564, 9.806, 14.37], [6.788, 7.422, 5.836], [2.996, 2.646, 11.222], [6.876, 0.853, 9.168], [3.812, 10.336, 12.565], [6.843, 3.628, 5.546], [3.393, 6.622, 11.437], [4.626, 7.631, 11.154], [3.332, 3.974, 12.123], [8.234, 6.702, 13.16], [9.47, 0.214, 11.445], [8.656, 5.58, 6.017], [10.076, 8.282, 12.496], [0.212, 9.227, 6.416], [0.245, 3.771, 11.215], [4.4, 2.756, 8.393], [9.692, 3.922, 12.481], [8.275, 7.118, 6.497], [8.951, 7.153, 9.495], [0.977, 8.961, 10.457], [4.267, 8.167, 5.054], [3.259, 9.254, 5.804], [3.869, 7.798, 8.172], [1.657, 8.867, 5.693], [5.261, 3.991, 5.808], [9.071, 2.055, 15.303], [8.259, 6.184, 10.513], [0.87, 8.363, 14.647], [4.216, 2.88, 5.182], [4.418, 9.142, 11.635], [7.917, 0.575, 11.951], [7.387, 6.164, 11.914], [3.566, 3.071, 9.733], [1.594, 2.156, 5.576], [10.28, 0.24, 5.929], [2.362, 7.375, 8.6], [4.798, 7.854, 9.494], [2.308, 9.851, 12.92], [8.092, 7.309, 8.118], [7.009, 10.078, 8.235], [3.673, 1.26, 11.729], [8.411, 1.499, 9.073], [3.715, 9.208, 7.375], [8.071, 3.596, 12.918], [8.939, 8.681, 10.078], [5.203, 6.975, 5.733], [6.049, 7.019, 11.564], [8.313, 3.641, 7.702], [7.52, 10.106, 13.131], [10.045, 9.221, 11.246], [0.012, 2.103, 7.727], [10.476, 6.82, 9.116], [4.516, 6.73, 7.173], [3.172, 1.799, 5.853], [5.078, 5.465, 5.108], [3.427, 1.845, 7.464], [1.161, 5.137, 11.22], [9.898, 3.597, 9.832], [3.462, 0.288, 5.297], [4.916, 3.97, 7.42], [4.718, -0.064, 13.91], [6.834, 0.388, 10.729], [9.313, 2.744, 8.595], [2.516, 5.421, 12.122], [0.502, 9.185, 8.035], [2.747, 9.823, 15.501], [4.029, 4.113, 20.797], [1.552, 2.358, 22.555], [4.361, 5.862, 22.608], [9.611, 2.355, 22.609], [1.552, 5.86, 22.555], [6.12, 7.779, 14.422], [9.251, 5.513, 17.208], [2.918, 9.359, 21.082], [6.801, 9.361, 22.553], [5.506, 7.608, 22.183], [0.255, 4.105, 22.184], [4.029, 0.61, 20.798], [1.501, 7.61, 20.596], [0.254, 7.606, 22.183], [1.898, 7.589, 17.268], [2.299, 1.696, 16.467], [0.257, 0.606, 22.184], [8.169, 9.358, 21.081], [8.156, 3.826, 17.512], [6.044, 2.393, 18.463], [9.281, 0.607, 20.797], [6.199, 0.322, 18.338], [6.751, 7.606, 20.596], [0.17, 9.655, 18.729], [1.552, 9.358, 22.555], [6.945, 9.25, 16.815], [6.803, 5.861, 22.556], [0.258, 3.757, 16.933], [2.714, 9.258, 19.008], [6.4, 4.386, 18.44], [4.155, 0.494, 17.604], [5.45, 6.225, 18.391], [0.652, 7.715, 18.693], [1.72, 4.282, 18.313], [2.918, 5.862, 21.082], [5.504, 0.609, 22.184], [4.36, 9.359, 22.608], [6.799, 2.358, 22.553], [5.675, 6.179, 15.59], [6.588, 9.572, 14.814], [9.612, 5.856, 22.606], [1.501, 4.109, 20.598], [5.83, 4.171, 16.467], [8.168, 2.356, 21.083], [8.169, 5.857, 21.081], [4.358, 2.362, 22.61], [7.932, 9.46, 19.027], [0.201, 5.667, 18.617], [5.362, 8.865, 18.679], [9.279, 4.105, 20.798], [7.954, 1.024, 17.474], [2.918, 2.361, 21.081], [6.751, 0.608, 20.597], [2.359, 2.415, 18.965], [5.504, 4.11, 22.185], [1.86, 0.523, 18.339], [6.749, 4.11, 20.599], [9.348, 7.713, 17.648], [1.501, 0.611, 20.597], [9.28, 7.608, 20.794], [7.034, 7.657, 18.324], [9.935, 6.107, 15.259], [2.855, 5.856, 19.011], [7.245, 2.621, 16.142], [2.843, 4.576, 16.556], [4.03, 7.611, 20.795], [9.611, 9.356, 22.608], [9.126, 9.89, 17.366], [7.97, 5.841, 18.996], [3.811, 7.57, 18.213], [7.432, 6.423, 16.575], [1.322, 3.33, 14.452], [2.494, 7.563, 15.555], [7.616, 3.803, 14.43], [0.35, 2.148, 15.668], [8.81, 9.074, 15.231], [9.554, 7.67, 14.3], [4.55, 5.221, 14.231], [3.12, 4.155, 14.803], [6.588, 8.566, 9.072], [3.9, 0.893, 15.772], [3.966, 2.477, 14.656], [4.277, 7.331, 16.306], [0.152, 0.855, 17.159], [0.306, 4.859, 14.057], [8.907, 10.087, 8.624], [2.067, 5.66, 13.641], [7.11, 4.588, 12.042], [7.864, 2.121, 12.33], [5.948, 0.993, 15.826], [0.62, 0.578, 14.468]]}, "run_times": ["melt and quench of 2 cells with the learned potential PET-MAD, 64 runs (164 atoms): 2,127 to 5,883 s each on 4 vCPUs (AMD EPYC, Intel Xeon).", "r²SCAN relaxation, 125 runs (164 atoms): 100 to 627 s each on 16 vCPUs (AMD EPYC, Intel Xeon).", "HSE06 single point, 4 runs (164 atoms): 667 to 823 s each on 16 vCPUs (AMD EPYC, Intel Xeon)."]}